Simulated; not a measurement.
{"formula": "Cs3Pm2HoS6", "space_group": "C2/m", "property": "orbital make-up of the electronic states", "method": {"name": "r²SCAN+rVV10, with Löwdin's projections of the states", "program": "our DFT code", "known_error": "In our tests on 61 crystals, our DFT code and VASP agreed within 0.05 eV on a centre and 1 point on a share nine times in ten, but another choice of orbitals often changes a share by 10 to 60% of itself, and typically moves a centre by 0.1 eV, or by 0.3 for an early metal's d and 0.7 for a metal's p."}, "notes": ["Our DFT code projects the states on free atoms' orbitals, made orthogonal by Löwdin's method, and our own script averages over energy, so counts and shares are approximate.", "A shell's centre is the mean energy of the middle 80% of its filled states, over all its element's atoms, and its marks are the means around their 10% and 90% points. Its count includes its share of the bonds, so a formally empty shell has one too.", "Energies are from the valence-band top, and states are counted down to −17 eV. A shell may have gaps between its marks, so its centre is a mean and needn't be a level. Weight in a distant band can pull a mark far out, and the centre too.", "The shares of the highest filled and the lowest empty state are means over any states that are degenerate with them. Those within 0.3 eV can differ, since a flatter band nearby can outweigh that state.", "The rest of the states lies in shells that aren't named, such as most elements' outer s, or in no orbital, as between the atoms. Most metals' empty p shells aren't projected on, so their neighbours' counts and shares take in part of that weight.", "The empty d shell of Cs isn't projected on, so the other atoms' shares take in part of that weight.", "The d shells of Pm and Ho are wide enough to take in part of the neighbours' states, so their weight in the filled states can be too high.", "These states are calculated without spin–orbit coupling, which would split Cs 5p.", "The remaining notes are on the crystal's structure and ground state.", "Pm and Ho are calculated as trivalent, with their 4f electrons held in the core, so those moments and levels are left out. Their PAW files are pslibrary's, regenerated with an added f projector that was set by agreement with VASP.", "The gap in r²SCAN+rVV10 is usually too narrow, but the 4f levels that are left out, above all Pr's and Tb's, can really lie inside a wide gap, and make the real one narrower still."], "values": {"filled_shells": {"Cs 5p": {"electrons_per_atom": 6.0, "centre_eV": -7.89, "lower_mark_eV": -8.5, "upper_mark_eV": -7.6}, "Pm 5d": {"electrons_per_atom": 1.8, "centre_eV": null, "lower_mark_eV": null, "upper_mark_eV": -1.0}, "Ho 5d": {"electrons_per_atom": 1.8, "centre_eV": null, "lower_mark_eV": null, "upper_mark_eV": -1.0}, "S 3p": {"electrons_per_atom": 4.9, "centre_eV": -1.28, "lower_mark_eV": -2.3, "upper_mark_eV": -0.4}}, "shares_within_0.3_eV_of_the_valence_band_top_percent": {"S 3p": 94, "Pm 5d": 1, "the rest": 4}, "shares_within_0.3_eV_of_the_conduction_band_bottom_percent": {"Pm 5d": 46, "Ho 5d": 16, "S 3p": 6, "the rest": 31}, "shares_of_the_highest_filled_state_percent": {"S 3p": 98, "the rest": 2}, "shares_of_the_lowest_empty_state_percent": {"Pm 5d": 46, "Ho 5d": 16, "S 3p": 5, "the rest": 33}}, "structure": {"cell": {"a": 7.149, "b": 12.384, "c": 8.385, "beta": 106.51}, "sites": [["Cs", "2a", 0, 0, 0], ["Cs", "4g", 0, 0.3318, 0], ["Pm", "4h", 0, 0.1666, 0.5], ["Ho", "2d", 0, 0.5, 0.5], ["S", "4i", 0.2371, 0, 0.6861], ["S", "8j", 0.2243, 0.3375, 0.6853]], "relaxed_in": "r²SCAN+rVV10", "starting_structure": "a calculated one from the Alexandria database"}, "ground_state": {"method": "r²SCAN+rVV10", "program": "our DFT code", "energy_above_hull_meV_per_atom": 5, "magnetic_order_without_4f_moments": "none"}, "notes_on_the_results": {"notes": ["Part of Pm 5d lies far down, among the s bands, which pull its lower mark down to −10.8 eV, and can pull its centre too, which comes out at −2.58 eV, so neither is given as a value.", "Part of Ho 5d lies far down, among the s bands, which pull its lower mark down to −11.0 eV, and can pull its centre too, which comes out at −2.73 eV, so neither is given as a value.", "The highest energy at which Cs 5p holds most of the states is −7.48 eV, and the next band begins 4.55 eV above that."]}, "run_times": {"this_property": ["Our DFT code, r²SCAN+rVV10 single point with density of states (12 atoms, 75 k-points, 700-point k-mesh for the density of states): 48 s on 16 vCPUs (Intel Xeon)."]}}